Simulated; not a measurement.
{"formula": "ScMgZrRu", "space_group": "P4mm", "property": "electric field gradients and quadrupole couplings", "method": {"name": "r²SCAN", "program": "dft", "known_error": "In our tests on 74 crystals, none a known magnet or with a U, 83 quadrupole couplings lay typically 10% from the measured ones, but small ones can be far off, and in four salts with nearly degenerate d orbitals Fe's Mössbauer splittings were mostly 1.6 to 3 times too large."}, "notes": ["The gradients are for atoms at rest. Vzz is the tensor's principal value of largest size. A coupling is the size of eQVzz/h, for the isotope's tabulated quadrupole moment Q (Stone, IAEA, INDC(NDS)-0833, 2021).", "The gradients are those of the magnetic state, whose order, uneven filling of the orbitals or slight distortion can give a site a gradient or an asymmetry that the structure's symmetry forbids. Where it makes a site's atoms differ, the largest is given. An NQR line leaves out the hyperfine field of that order, which would split it.", "The remaining notes are on the crystal's structure and ground state.", "r²SCAN can give a metal moments that are too large, or that the real one lacks, and can choose the wrong order."], "caution": "Some of these results are doubtful; see the notes after them.", "values": {"sites": {"Sc": {"Vzz_1e21_V_per_m2": 1.15, "asymmetry": 0.0, "Vzz_axis": "along c", "isotope": "45Sc", "quadrupole_coupling_size_MHz": 6.12, "highest_NQR_line_MHz": 1.31}, "Mg": {"Vzz_1e21_V_per_m2": 0.45, "asymmetry": 0.0, "isotope": "25Mg", "quadrupole_coupling_size_MHz": 2.18, "highest_NQR_line_MHz": 0.653}, "Zr": {"Vzz_1e21_V_per_m2": 3.38, "asymmetry": 0.0, "isotope": "91Zr", "quadrupole_coupling_size_MHz": 14.4, "highest_NQR_line_MHz": 4.32}, "Ru": {"Vzz_1e21_V_per_m2": 0.88, "asymmetry": 0.0, "isotope": "101Ru", "quadrupole_coupling_size_MHz": 9.75, "highest_NQR_line_MHz": 2.93}}}, "structure": {"cell": {"a": 3.257, "c": 7.532}, "sites": [["Sc", "1a", 0, 0, 0], ["Mg", "1b", 0.5, 0.5, 0.2939], ["Zr", "1a", 0, 0, 0.5819], ["Ru", "1b", 0.5, 0.5, 0.7922]], "relaxed_in": "r²SCAN", "starting_structure": "a calculated one from the Alexandria database"}, "ground_state": {"method": "r²SCAN", "program": "dft", "energy_above_hull_meV_per_atom": 58, "magnetic_order": "antiferromagnetic", "kind_of_order_is_decided_in_this_method": false}, "notes_on_the_results": {"notes": ["At Mg, Zr and Ru, a coarser mesh of k-points may change the gradient by up to a quarter, or by 0.04 × 10²¹ V/m² where it is small.", "The remaining notes are on the crystal's structure and ground state.", "The magnetic order is undecided, since the lowest states are too close to rank with confidence."]}, "run_times": {"this_property": ["r²SCAN single point with electric field gradients, 2 runs (8 atoms, spin-polarised): 44 s (1,176 k-points) and 69 s (2,592 k-points) on 16 vCPUs (AMD EPYC)."]}}